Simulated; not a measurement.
{"formula": "Li13P4N10Br3", "space_group": "Fm-3m", "property": "relaxed structure and formation energy", "method": {"name": "r²SCAN", "program": "dft", "known_error": "On compounds other than oxides and halides in our tests, it missed measured formation enthalpies by 0.06 eV per atom and volumes by 1.6% on average. Its competing phases and elements may have used any of our builds. Put on one zero, their energies agreed within 0.13 meV per atom in nine of ten, but about one magnetic run in fifty ended in another state."}, "notes": ["A learned potential took the relaxation's first steps, and DFT finished it. No distortion of lower symmetry was looked for, except any that an order of spins or orbitals brings, so the crystal may be unstable against one.", "The hull is built from a list of measured and predicted phases of these elements, in the same method. Most of those were relaxed by a learned potential and then loosely by DFT, which in a few left the potential's cell as it was.", "A label such as Li1 counts that element's sites, in the structure's order.", "Our list of phases has no other structure of this formula, so none was compared.", "The gap in r²SCAN is typically 20 to 30% too narrow, by our tests."], "structure": {"cell": {"a": 13.992}, "sites": [["Li", "24e", 0.1417, 0, 0], ["Li", "32f", 0.3666, 0.3666, 0.3666], ["Li", "48h", 0, 0.1821, 0.1821], ["P", "32f", 0.1779, 0.1779, 0.1779], ["N", "32f", 0.1131, 0.1131, 0.1131], ["N", "48g", 0.1144, 0.25, 0.25], ["Br", "24e", 0.3154, 0, 0]], "relaxed_in": "r²SCAN", "before_relaxation": {"source": "a measured one from the Crystallography Open Database", "space_group": "Fm-3m", "cell": {"a": 14.11}, "sites": [["Li", "24e", 0.1335, 0, 0], ["Li", "32f", 0.3655, 0.3655, 0.3655], ["Li", "48h", 0, 0.1817, 0.1817], ["P", "32f", 0.1787, 0.1787, 0.1787], ["N", "32f", 0.1153, 0.1153, 0.1153], ["N", "48g", 0.1158, 0.25, 0.25], ["Br", "24e", 0.3146, 0, 0]]}}, "values": {"formation_energy_eV_per_atom": -1.083, "energy_above_hull_meV_per_atom": 0, "cohesive_energy_eV_per_atom": 3.95, "band_gap_eV": 3.89, "gap_is_direct": false, "least_direct_gap_eV": 4.01, "density_g_per_cm3": 2.88, "volume_Å3_per_atom": 11.41, "magnetic_order": "none", "dimensions_of_bonding": 3, "is_polar": false, "nearest_neighbours_Å": {"P–N": 1.57, "Li–N": 2.09, "Li–Br": 2.43}, "neighbours": {"Li1": "4 N at 2.27 Å and 1 Br at 2.43 Å [LiN₄Br square pyramid]", "Li2": "3 N at 2.32 Å and 3 Br at 2.74 Å [LiN₃Br₃ octahedron, angles 71 to 103°]", "Li3": "4 N at 2.09 Å, 2 P at 2.49 Å, 3 Li (2 at 2.61 and 1 at 2.69 Å) and 2 Br at 3.16 Å", "P": "4 N (1 at 1.57 and 3 at 1.68 Å) and 3 Li at 2.49 Å", "N1": "1 P at 1.57 Å and 6 Li (3 at 2.09 and 3 at 2.27 Å)", "N2": "2 P at 1.68 Å (116° apart) and 4 Li (2 at 2.09 and 2 at 2.32 Å)", "Br": "9 Li (1 at 2.43, 4 at 2.74 and 4 at 3.16 Å)"}, "lowest_mixture_of_other_formulas": [{"formula": "LiPN2", "space_group": "I-42d", "share_of_atoms": 0.4, "formation_energy_eV_per_atom": -0.965, "structure_is_from": "the Materials Project"}, {"formula": "Li7PN4", "space_group": "P-43n", "share_of_atoms": 0.4, "formation_energy_eV_per_atom": -0.847, "structure_is_from": "the Materials Project"}, {"formula": "LiBr", "space_group": "P6_3mc", "share_of_atoms": 0.2, "formation_energy_eV_per_atom": -1.743, "structure_is_from": "the Materials Project"}], "energy_above_that_mixture_meV_per_atom": -10}, "measured": ["Measured at 298 K: a = 14.110 Å (Bertschler et al., Chemistry - A European Journal, 2017; COD 1558900). The relaxed volume is 2.5% smaller. In the measured cell, the relaxed fractional coordinates put every atom within 0.12 Å of its measured place. One Li atom's nearest Br in the measured crystal lies at 2.56 Å, and in the relaxed one those two lie 2.43 Å apart. Either the calculation or the measurement may be at fault, since published coordinates are often much less sure than the cell.", "Measured: volume 11.70 Å³/atom (298 K, diffraction)."], "notes_on_the_results": {"notes": ["Through its 4 N and 1 Br, Li1 shares faces with 4 Li, edges with 4 Li, and corners with 8 Li (Li–Br/N–Li 105 to 141°) and 4 P. Through its 3 N and 3 Br, Li2 shares edges with 9 Li and 3 P, and corners with 15 Li (Li–Br/N–Li 105 to 167°). Through its 4 N and 2 Br, Li3 shares faces with 2 Li, edges with 9 Li and 2 P, and corners with 8 Li (Li–N/Br–Li 108 to 141°) and 2 P. Through its 4 N, P shares edges with 6 Li, and corners with 6 Li and 3 P (P–N–P 116°).", "The formation energy is relative to bcc Li, black P (measured enthalpies usually start from red P or else from white P, which lies higher), N₂ molecules and solid Br₂.", "The LiBr in the mixture lies 7 meV per atom below its usual form, which is in space group Fm-3m (COD 9008664).", "The relaxed crystal is itself among the listed phases, and the Materials Project or the COD lists a sample in its space group.", "No moments survive from a start with parallel spins.", "The band gap is indirect, from X to Γ. The least direct gap lies at Γ."]}, "run_times": {"relaxation_and_ground_state": ["The learned potential PET-MAD, first guess at the structure, which DFT may not use (60 atoms): 18 s on 4 vCPUs (AMD EPYC).", "r²SCAN single point, 2 runs (60 atoms): 36 s (16 k-points, spin-polarised) and 55 s (4×4×4 k-mesh) on 4 vCPUs (Intel Xeon Platinum 8259CL).", "r²SCAN relaxation (60 atoms, 16 k-points, 6 steps): 34 s on 4 vCPUs (Intel Xeon Platinum 8488C).", "r²SCAN single point with band energies, 3 runs (60 atoms, 16 k-points): from 9 s (bands at 6 k-points) to 18 s (bands at 22 k-points) on 16 vCPUs (AMD EPYC), summing to 43 s.", "Together these used 21 vCPU-minutes."]}}